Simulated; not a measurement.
{"formula": "Pd3IrSe8", "space_group": "R-3m", "property": "electric field gradients and quadrupole couplings", "method": {"name": "r²SCAN+rVV10", "program": "dft", "known_error": "These runs use's own PAW data, which differ from the ground state's."}, "notes": ["The gradients are for atoms at rest. Vzz is the tensor's principal value of largest size. A coupling is the size of eQVzz/h, for the isotope's tabulated quadrupole moment Q (Stone, IAEA, INDC(NDS)-0833, 2021). A site's number counts its element's sites in the structure's order.", "Spin–orbit coupling is left out, which can move the gradients at and beside Ir. In our tests it moved some heavy elements' by next to nothing, and Bi's in Bi₂Se₃ by over half."], "caution": "Some of these results are doubtful; see the notes after them.", "values": {"sites": {"Pd": {"Vzz_1e21_V_per_m2": null}, "Ir": {"Vzz_1e21_V_per_m2": 11.6, "asymmetry": 0.0, "Vzz_axis": "along c", "isotope": "191Ir", "quadrupole_coupling_size_MHz": 229, "highest_NQR_line_MHz": 115}, "Se1": {"Vzz_1e21_V_per_m2": 2.38, "asymmetry": 0.0}, "Se2": {"Vzz_1e21_V_per_m2": -10.1, "asymmetry": 0.49}}}, "structure": {"cell": {"a": 7.37, "c": 16.496}, "sites": [["Pd", "9d", 0.5, 0, 0.5], ["Ir", "3b", 0, 0, 0.5], ["Se", "6c", 0, 0, 0.2464], ["Se", "18h", 0.1646, 0.8354, 0.5798]], "relaxed_in": "r²SCAN+rVV10", "starting_structure": "a calculated one from the Alexandria database"}, "ground_state": {"method": "r²SCAN+rVV10", "program": "dft", "energy_above_hull_meV_per_atom": 50, "magnetic_order": "none"}, "notes_on_the_results": {"notes": ["In 10²¹ V/m², Vzz comes out as +2.66 (asymmetry 0.42) at Pd. That isn't given as a value, since it's what is left of large parts that cancel, on which our codes have disagreed.", "By Löwdin's projections in the DFT code, Ir's d orbitals hold 7.85 electrons, and dxy + dx²−y² − (dxz + dyz)/2 − dz² is +0.03, with z along the axis of Vzz. These counts move charge from anions to cations, so they compare only between sites with like neighbours, and to about 0.03 electron. A positive imbalance makes Vzz more positive, but uneven p orbitals, which aren't counted, often outweigh it.", "The gradient at Ir is less sure than the known error says.", "At Se1 and Se2, a coarser mesh of k-points may change the gradient by up to a quarter, or by 0.04 × 10²¹ V/m² where it is small."]}, "run_times": {"this_property": ["r²SCAN+rVV10 single point with electric field gradients (12 atoms, 9×9×9 k-mesh): 67 s on 4 vCPUs (Intel Xeon).", "r²SCAN+rVV10 single point with electric field gradients on a coarser k-mesh as a check (12 atoms, 7×7×7 k-mesh): 48 s on 4 vCPUs (Intel Xeon).", "r²SCAN+rVV10 single point (12 atoms, 7×7×7 k-mesh): 15 s on 16 vCPUs (Intel Xeon).", "Together these used 12 vCPU-minutes."]}}